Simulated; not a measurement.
{"series": "XPS lines: Sb in place of the Si on the dangling bonds in a stack of HfO₂/SiO₂ on Si₀.₇₅Ge₀.₂₅(001)", "what_changes": "the site. The atom with the hole differs too, as each member says", "about": "These values are gathered from the members' own records, and the series may have further members that aren't given here. A pair of members is compared in the methods that have both. The methods disagree on it if two put it in opposite orders, each by more than any stated margin, and it's otherwise too close to tell if one is within that margin. Signs are counted likewise. A percentage is null where the mean size is within the margin. Agreement between methods doesn't show that they're right.", "quantities": [{"quantity": "the change that the defect makes in an atom's O 1s binding energy, in eV, with the defect in charge 0", "methods_and_checks": ["XPS binding energies by ΔSCF in VASP 6.6.1, with plane waves to 420 eV and PAW potentials, in the screened hybrid HSE06, the meta-GGA r²SCAN and the GGA PBEsol, each self-consistent. A binding energy is the total energy with one core electron taken from one atom, less the ground state's, with the atoms held. The valence electrons relax about the hole. The hole is spherical and has no spin, and the other core electrons are frozen, so there are no multiplets, spin–orbit splittings, satellites or widths. The structures were relaxed beforehand in our DFT code's HSE06. The runs have the one k-point (¼, ¼, ¼). The electron leaves the cell, and the hole's periodic images are removed by this study's own solution of Komsa and Pasquarello's model, with the layers' calculated optical permittivities. That leaves a lone hole at its nearest interface, with the thick layer on each side going on for ever, and with any layer of under 8.5 Å between them as it is. No layer has free carriers. The defect has the lowest form that a search found near its site, from starts that were built by rule or proposed by learned potentials. It's named as it was built, and its bonds show what it became. Only a few of the added and near atoms have a hole. Most near ones were picked for a bond to an added atom or for the largest change of their potential in our DFT code, so they aren't typical. Each charge has the spin that a search for lower electronic states found in our DFT code, and keeps it with the hole. Of the charges that stayed at the defect, those given are up to three that HSE06 has lowest as the Fermi level crosses the gap of Si₀.₇₅Ge₀.₂₅, with the one at its top, and the neutral one of a bare O vacancy. None under −4 was tried, and those over +4 only for some impurities and added protons. The defect's own images are removed by that model too, with static permittivities, and its cell is lined up with the clean stack at the far atoms. Each binding energy is calculated as a difference from the same line in a gas, and put on an absolute scale by the measured O 1s at 539.9 eV in H₂O (as given in Huang, J. Chem. Theory Comput., 20, 7990, 2024). A shift uses no measured value. The valence edge of Si₀.₇₅Ge₀.₂₅ is its bulk's, at the layer's middle in the clean stack, in each functional's own bands, and a crystal's includes spin–orbit coupling. Its distance from this cell's last filled level is our DFT code's, with r²SCAN's for PBEsol. A measurement from the Fermi level is higher by that level's height over the edge. Against measurements, this study's HSE06 values (r²SCAN's at metals) were off on average by 0.32 eV (28.4%) in 55 shifts of atoms at interfaces or defects (with the right sign in 50 of the 51 of 0.3 eV or more), 0.33 eV (12.1%) in 16 shifts between layers (with the right sign in 16 of the 16 of 0.3 eV or more) and 0.42 eV (42% of a typical shift of 1 eV) in 38 lines counted from another element's or from a metal's Fermi level. Our marks are 25% with nine right signs in ten for each of the first two groups, and 0.5 eV for the third. By those, the first misses. Without GeO₂'s values, whose miss led us to change Ge's PAW file, the first group was 0.29 eV (26.6%) off, and the first misses. 49 more measured values have no calculated one. A measured peak's assignment to a bonding is itself often inferred, and some were measured on another shell, as Ga's and Ge's 3d. Of the shifts in the first two groups, O's 12 were 0.50 eV (32.1%) off. As a test of the frozen core, HSE06's shifts between gas molecules were set against all-electron ΔSCF in PySCF: O 1s was, on average over 15 shifts, 0.02 eV (1%) off. Each value is one atom's, in one small model, and atoms of one bonding differ by a few tenths of an eV in a glass. The core is frozen but for the hole."], "members": [{"member": "a dangling bond on Si, backed by one Ge, one O and one Si, with Sb in place of the Si (built at H102 and Si91), 0.3 Å into the Si₀.₇₅Ge₀.₂₅ from interface 1: O97, bonded to the added Sb, with bonds to one Sb and one Si", "HSE06": -0.94, "r²SCAN": -0.94, "PBEsol": -0.88}, {"member": "a dangling bond on Si, backed by two Ge and one O, with Sb in place of the Si (built at H114 and Si4), at interface 4: O110, bonded to the added Sb, with bonds to one Sb and one Si", "HSE06": -0.85, "r²SCAN": -0.85, "PBEsol": -0.8}, {"member": "a dangling bond on Si, backed by two Ge and one Si, with Sb in place of the Si (built at H116 and Si6), 0.2 Å into the Si₀.₇₅Ge₀.₂₅ from interface 4: O276, 3.3 Å from the defect's centre, with bonds to two Si", "HSE06": -0.15, "r²SCAN": -0.14, "PBEsol": -0.14}], "agreement": {"margin": 0.1, "all methods": {"on_each_member's_sign": {"agree": 3, "disagree": 0}, "on_each_pair's_order": {"agree": 2, "disagree": 0, "too_close_to_tell": 1}}, "r²SCAN against HSE06": {"on_each_member's_sign": {"agree": 3, "disagree": 0}, "on_each_pair's_order": {"agree": 2, "disagree": 0, "too_close_to_tell": 1}, "mean_difference": 0.00333, "mean_absolute_difference_as_percent_of_the_mean_size": 0.5, "mean_absolute_difference_in_changes_between_members_as_percent_of_their_mean_size": 1.3}, "PBEsol against HSE06": {"on_each_member's_sign": {"agree": 3, "disagree": 0}, "on_each_pair's_order": {"agree": 2, "disagree": 0, "too_close_to_tell": 1}, "mean_difference": 0.04, "mean_absolute_difference_as_percent_of_the_mean_size": 6.2, "mean_absolute_difference_in_changes_between_members_as_percent_of_their_mean_size": 6.3}}}, {"quantity": "the added atom's Sb 3d binding energy from the valence edge of Si₀.₇₅Ge₀.₂₅, less that of gaseous SbH₃ from the vacuum, in eV, with the defect in charge 0", "methods_and_checks": ["XPS binding energies by ΔSCF in VASP 6.6.1, with plane waves to 420 eV and PAW potentials, in the screened hybrid HSE06, the meta-GGA r²SCAN and the GGA PBEsol, each self-consistent. A binding energy is the total energy with one core electron taken from one atom, less the ground state's, with the atoms held. The valence electrons relax about the hole. The hole is spherical and has no spin, and the other core electrons are frozen, so there are no multiplets, spin–orbit splittings, satellites or widths. The structures were relaxed beforehand in our DFT code's HSE06. The runs have the one k-point (¼, ¼, ¼). The electron leaves the cell, and the hole's periodic images are removed by this study's own solution of Komsa and Pasquarello's model, with the layers' calculated optical permittivities. That leaves a lone hole at its nearest interface, with the thick layer on each side going on for ever, and with any layer of under 8.5 Å between them as it is. No layer has free carriers. The defect has the lowest form that a search found near its site, from starts that were built by rule or proposed by learned potentials. It's named as it was built, and its bonds show what it became. Only a few of the added and near atoms have a hole. Most near ones were picked for a bond to an added atom or for the largest change of their potential in our DFT code, so they aren't typical. Each charge has the spin that a search for lower electronic states found in our DFT code, and keeps it with the hole. Of the charges that stayed at the defect, those given are up to three that HSE06 has lowest as the Fermi level crosses the gap of Si₀.₇₅Ge₀.₂₅, with the one at its top, and the neutral one of a bare O vacancy. None under −4 was tried, and those over +4 only for some impurities and added protons. The defect's own images are removed by that model too, with static permittivities, and its cell is lined up with the clean stack at the far atoms. Each binding energy is calculated as a difference from the same line in a gas. A shift uses no measured value. The valence edge of Si₀.₇₅Ge₀.₂₅ is its bulk's, at the layer's middle in the clean stack, in each functional's own bands, and a crystal's includes spin–orbit coupling. Its distance from this cell's last filled level is our DFT code's, with r²SCAN's for PBEsol. A measurement from the Fermi level is higher by that level's height over the edge. Against measurements, this study's HSE06 values (r²SCAN's at metals) were off on average by 0.32 eV (28.4%) in 55 shifts of atoms at interfaces or defects (with the right sign in 50 of the 51 of 0.3 eV or more), 0.33 eV (12.1%) in 16 shifts between layers (with the right sign in 16 of the 16 of 0.3 eV or more) and 0.42 eV (42% of a typical shift of 1 eV) in 38 lines counted from another element's or from a metal's Fermi level. Our marks are 25% with nine right signs in ten for each of the first two groups, and 0.5 eV for the third. By those, the first misses. Without GeO₂'s values, whose miss led us to change Ge's PAW file, the first group was 0.29 eV (26.6%) off, and the first misses. 49 more measured values have no calculated one. A measured peak's assignment to a bonding is itself often inferred, and some were measured on another shell, as Ga's and Ge's 3d. As a test of the frozen core, HSE06's shifts between gas molecules were set against all-electron ΔSCF in PySCF: Sb 3d was, in one shift, 0.10 eV (3%) too large. Each value is one atom's, in one small model, and atoms of one bonding differ by a few tenths of an eV in a glass. The core is frozen but for the hole."], "members": [{"member": "a dangling bond on Si, backed by one Ge, one O and one Si, with Sb in place of the Si (built at H102 and Si91), 0.3 Å into the Si₀.₇₅Ge₀.₂₅ from interface 1: Sb290, added, with bonds to one Ge, one O and one Si", "HSE06": -7.14, "r²SCAN": -6.96, "PBEsol": -6.86}, {"member": "a dangling bond on Si, backed by two Ge and one O, with Sb in place of the Si (built at H114 and Si4), at interface 4: Sb290, added, with bonds to two Ge and one O", "HSE06": -7.01, "r²SCAN": -6.83, "PBEsol": -6.73}, {"member": "a dangling bond on Si, backed by two Ge and one Si, with Sb in place of the Si (built at H116 and Si6), 0.2 Å into the Si₀.₇₅Ge₀.₂₅ from interface 4: Sb290, added, with bonds to two Ge and one Si", "HSE06": -8.07, "r²SCAN": -7.88, "PBEsol": -7.67}], "agreement": {"margin": 0.1, "all methods": {"on_each_member's_sign": {"agree": 3, "disagree": 0}, "on_each_pair's_order": {"agree": 3, "disagree": 0}}, "r²SCAN against HSE06": {"on_each_member's_sign": {"agree": 3, "disagree": 0}, "on_each_pair's_order": {"agree": 3, "disagree": 0}, "mean_difference": 0.183, "mean_absolute_difference_as_percent_of_the_mean_size": 2.5, "mean_absolute_difference_in_changes_between_members_as_percent_of_their_mean_size": 0.9}, "PBEsol against HSE06": {"on_each_member's_sign": {"agree": 3, "disagree": 0}, "on_each_pair's_order": {"agree": 3, "disagree": 0}, "mean_difference": 0.32, "mean_absolute_difference_as_percent_of_the_mean_size": 4.3, "mean_absolute_difference_in_changes_between_members_as_percent_of_their_mean_size": 11.3}}}, {"quantity": "the change that the defect makes in an atom's Si 2p binding energy, in eV, with the defect in charge 0", "methods_and_checks": ["XPS binding energies by ΔSCF in VASP 6.6.1, with plane waves to 420 eV and PAW potentials, in the screened hybrid HSE06, the meta-GGA r²SCAN and the GGA PBEsol, each self-consistent. A binding energy is the total energy with one core electron taken from one atom, less the ground state's, with the atoms held. The valence electrons relax about the hole. The hole is spherical and has no spin, and the other core electrons are frozen, so there are no multiplets, spin–orbit splittings, satellites or widths. The structures were relaxed beforehand in our DFT code's HSE06. The runs have the one k-point (¼, ¼, ¼). The electron leaves the cell, and the hole's periodic images are removed by this study's own solution of Komsa and Pasquarello's model, with the layers' calculated optical permittivities. That leaves a lone hole at its nearest interface, with the thick layer on each side going on for ever, and with any layer of under 8.5 Å between them as it is. No layer has free carriers. The defect has the lowest form that a search found near its site, from starts that were built by rule or proposed by learned potentials. It's named as it was built, and its bonds show what it became. Only a few of the added and near atoms have a hole. Most near ones were picked for a bond to an added atom or for the largest change of their potential in our DFT code, so they aren't typical. Each charge has the spin that a search for lower electronic states found in our DFT code, and keeps it with the hole. Of the charges that stayed at the defect, those given are up to three that HSE06 has lowest as the Fermi level crosses the gap of Si₀.₇₅Ge₀.₂₅, with the one at its top, and the neutral one of a bare O vacancy. None under −4 was tried, and those over +4 only for some impurities and added protons. The defect's own images are removed by that model too, with static permittivities, and its cell is lined up with the clean stack at the far atoms. Each binding energy is calculated as a difference from the same line in a gas, and put on an absolute scale by the measured Si 2p at 107.3 eV in SiH₄ (as given in Ozaki, arXiv:1607.05544, 2016). A shift uses no measured value. The valence edge of Si₀.₇₅Ge₀.₂₅ is its bulk's, at the layer's middle in the clean stack, in each functional's own bands, and a crystal's includes spin–orbit coupling. Its distance from this cell's last filled level is our DFT code's, with r²SCAN's for PBEsol. A measurement from the Fermi level is higher by that level's height over the edge. Against measurements, this study's HSE06 values (r²SCAN's at metals) were off on average by 0.32 eV (28.4%) in 55 shifts of atoms at interfaces or defects (with the right sign in 50 of the 51 of 0.3 eV or more), 0.33 eV (12.1%) in 16 shifts between layers (with the right sign in 16 of the 16 of 0.3 eV or more) and 0.42 eV (42% of a typical shift of 1 eV) in 38 lines counted from another element's or from a metal's Fermi level. Our marks are 25% with nine right signs in ten for each of the first two groups, and 0.5 eV for the third. By those, the first misses. Without GeO₂'s values, whose miss led us to change Ge's PAW file, the first group was 0.29 eV (26.6%) off, and the first misses. 49 more measured values have no calculated one. A measured peak's assignment to a bonding is itself often inferred, and some were measured on another shell, as Ga's and Ge's 3d. Of the shifts in the first two groups, Si's 36 were 0.20 eV (10.8%) off. As a test of the frozen core, HSE06's shifts between gas molecules were set against all-electron ΔSCF in PySCF: Si 2p was, on average over 5 shifts, 0.26 eV (12%) too large. Each value is one atom's, in one small model, and atoms of one bonding differ by a few tenths of an eV in a glass. The core is frozen but for the hole."], "members": [{"member": "a dangling bond on Si, backed by one Ge, one O and one Si, with Sb in place of the Si (built at H102 and Si91), 0.3 Å into the Si₀.₇₅Ge₀.₂₅ from interface 1: Si88, bonded to the added Sb, with bonds to two Si, one Ge and one Sb", "HSE06": 0.05, "r²SCAN": 0.04, "PBEsol": 0.05}, {"member": "a dangling bond on Si, backed by two Ge and one Si, with Sb in place of the Si (built at H116 and Si6), 0.2 Å into the Si₀.₇₅Ge₀.₂₅ from interface 4: Si5, bonded to the added Sb, with bonds to two Si, one O and one Sb", "HSE06": -0.01, "r²SCAN": -0.01, "PBEsol": -0.01}], "agreement": {"margin": 0.1, "all methods": {"on_each_member's_sign": {"agree": 0, "disagree": 0, "too_close_to_tell": 2}, "on_each_pair's_order": {"agree": 0, "disagree": 0, "too_close_to_tell": 1}}, "r²SCAN against HSE06": {"on_each_member's_sign": {"agree": 0, "disagree": 0, "too_close_to_tell": 2}, "on_each_pair's_order": {"agree": 0, "disagree": 0, "too_close_to_tell": 1}, "mean_difference": -0.005, "mean_absolute_difference_as_percent_of_the_mean_size": null, "mean_absolute_difference_in_changes_between_members_as_percent_of_their_mean_size": null}, "PBEsol against HSE06": {"on_each_member's_sign": {"agree": 0, "disagree": 0, "too_close_to_tell": 2}, "on_each_pair's_order": {"agree": 0, "disagree": 0, "too_close_to_tell": 1}, "mean_difference": 0.0, "mean_absolute_difference_as_percent_of_the_mean_size": null, "mean_absolute_difference_in_changes_between_members_as_percent_of_their_mean_size": null}}}, {"quantity": "the change that the defect makes in an atom's Ge 2p binding energy, in eV, with the defect in charge 0", "methods_and_checks": ["XPS binding energies by ΔSCF in VASP 6.6.1, with plane waves to 420 eV and PAW potentials, in the screened hybrid HSE06, the meta-GGA r²SCAN and the GGA PBEsol, each self-consistent. A binding energy is the total energy with one core electron taken from one atom, less the ground state's, with the atoms held. The valence electrons relax about the hole. The hole is spherical and has no spin, and the other core electrons are frozen, so there are no multiplets, spin–orbit splittings, satellites or widths. The structures were relaxed beforehand in our DFT code's HSE06. The runs have the one k-point (¼, ¼, ¼). The electron leaves the cell, and the hole's periodic images are removed by this study's own solution of Komsa and Pasquarello's model, with the layers' calculated optical permittivities. That leaves a lone hole at its nearest interface, with the thick layer on each side going on for ever, and with any layer of under 8.5 Å between them as it is. No layer has free carriers. The defect has the lowest form that a search found near its site, from starts that were built by rule or proposed by learned potentials. It's named as it was built, and its bonds show what it became. Only a few of the added and near atoms have a hole. Most near ones were picked for a bond to an added atom or for the largest change of their potential in our DFT code, so they aren't typical. Each charge has the spin that a search for lower electronic states found in our DFT code, and keeps it with the hole. Of the charges that stayed at the defect, those given are up to three that HSE06 has lowest as the Fermi level crosses the gap of Si₀.₇₅Ge₀.₂₅, with the one at its top, and the neutral one of a bare O vacancy. None under −4 was tried, and those over +4 only for some impurities and added protons. The defect's own images are removed by that model too, with static permittivities, and its cell is lined up with the clean stack at the far atoms. Each binding energy is calculated as a difference from the same line in a gas. A shift uses no measured value. The valence edge of Si₀.₇₅Ge₀.₂₅ is its bulk's, at the layer's middle in the clean stack, in each functional's own bands, and a crystal's includes spin–orbit coupling. Its distance from this cell's last filled level is our DFT code's, with r²SCAN's for PBEsol. A measurement from the Fermi level is higher by that level's height over the edge. Against measurements, this study's HSE06 values (r²SCAN's at metals) were off on average by 0.32 eV (28.4%) in 55 shifts of atoms at interfaces or defects (with the right sign in 50 of the 51 of 0.3 eV or more), 0.33 eV (12.1%) in 16 shifts between layers (with the right sign in 16 of the 16 of 0.3 eV or more) and 0.42 eV (42% of a typical shift of 1 eV) in 38 lines counted from another element's or from a metal's Fermi level. Our marks are 25% with nine right signs in ten for each of the first two groups, and 0.5 eV for the third. By those, the first misses. Without GeO₂'s values, whose miss led us to change Ge's PAW file, the first group was 0.29 eV (26.6%) off, and the first misses. 49 more measured values have no calculated one. A measured peak's assignment to a bonding is itself often inferred, and some were measured on another shell, as Ga's and Ge's 3d. Of the shifts in the first two groups, Ge's 5 were 0.70 eV (39%) off, too small. As a test of the frozen core, HSE06's shifts between gas molecules were set against all-electron ΔSCF in PySCF: Ge 2p was, on average over 4 shifts, 0.04 eV (1%) too large. Each value is one atom's, in one small model, and atoms of one bonding differ by a few tenths of an eV in a glass. The core is frozen but for the hole."], "members": [{"member": "a dangling bond on Si, backed by two Ge and one O, with Sb in place of the Si (built at H114 and Si4), at interface 4: Ge15, bonded to the added Sb, with bonds to two Si, one Ge and one Sb", "HSE06": 0.06, "r²SCAN": 0.06, "PBEsol": 0.05}, {"member": "a dangling bond on Si, backed by two Ge and one Si, with Sb in place of the Si (built at H116 and Si6), 0.2 Å into the Si₀.₇₅Ge₀.₂₅ from interface 4: Ge9, bonded to the added Sb, with bonds to two Si, one Ge and one Sb", "HSE06": 0.07, "r²SCAN": 0.06, "PBEsol": 0.06}], "agreement": {"margin": 0.1, "all methods": {"on_each_member's_sign": {"agree": 0, "disagree": 0, "too_close_to_tell": 2}, "on_each_pair's_order": {"agree": 0, "disagree": 0, "too_close_to_tell": 1}}, "r²SCAN against HSE06": {"on_each_member's_sign": {"agree": 0, "disagree": 0, "too_close_to_tell": 2}, "on_each_pair's_order": {"agree": 0, "disagree": 0, "too_close_to_tell": 1}, "mean_difference": -0.005, "mean_absolute_difference_as_percent_of_the_mean_size": null, "mean_absolute_difference_in_changes_between_members_as_percent_of_their_mean_size": null}, "PBEsol against HSE06": {"on_each_member's_sign": {"agree": 0, "disagree": 0, "too_close_to_tell": 2}, "on_each_pair's_order": {"agree": 0, "disagree": 0, "too_close_to_tell": 1}, "mean_difference": -0.01, "mean_absolute_difference_as_percent_of_the_mean_size": null, "mean_absolute_difference_in_changes_between_members_as_percent_of_their_mean_size": null}}}]}